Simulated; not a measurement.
{"formula": "Ru5Ga4Ge", "space_group": "P4/mmm", "property": "electric field gradients and quadrupole couplings", "method": {"name": "r²SCAN", "program": "dft", "known_error": "In our tests on 74 crystals, 83 quadrupole couplings of various elements lay typically 10% from the measured ones, and within 25% four times in five, though small ones can be far off."}, "notes": ["The gradients are for atoms at rest. Vzz is the tensor's principal value of largest size. A coupling is the size of eQVzz/h, for the isotope's tabulated quadrupole moment Q (Stone, IAEA, INDC(NDS)-0833, 2021). A site's number counts its element's sites in the structure's order."], "caution": "Some of these results are doubtful; see the notes after them.", "values": {"sites": {"Ru1": {"Vzz_1e21_V_per_m2": null}, "Ru2": {"Vzz_1e21_V_per_m2": null}, "Ru3": {"Vzz_1e21_V_per_m2": -0.46, "asymmetry": 0.0, "isotope": "101Ru", "quadrupole_coupling_size_MHz": 5.1, "highest_NQR_line_MHz": 1.53}, "Ga1": {"Vzz_1e21_V_per_m2": -0.01}, "Ga2": {"Vzz_1e21_V_per_m2": 0.48, "asymmetry": 0.0, "Vzz_axis": "along c", "isotope": "69Ga", "quadrupole_coupling_size_MHz": 1.96, "highest_NQR_line_MHz": 0.982}, "Ge": {"Vzz_1e21_V_per_m2": -0.81, "asymmetry": 0.0, "isotope": "73Ge", "quadrupole_coupling_size_MHz": 3.82, "highest_NQR_line_MHz": 0.636}}}, "structure": {"cell": {"a": 2.998, "c": 15.008}, "sites": [["Ru", "1a", 0, 0, 0], ["Ru", "2g", 0, 0, 0.2001], ["Ru", "2g", 0, 0, 0.4028], ["Ga", "2h", 0.5, 0.5, 0.0998], ["Ga", "2h", 0.5, 0.5, 0.2983], ["Ge", "1d", 0.5, 0.5, 0.5]], "relaxed_in": "r²SCAN", "starting_structure": "a calculated one from the Alexandria database"}, "ground_state": {"method": "r²SCAN", "program": "dft", "energy_above_hull_meV_per_atom": 4, "magnetic_order": "none"}, "notes_on_the_results": {"notes": ["In 10²¹ V/m², Vzz comes out as −0.12 (asymmetry 0.00) at Ru1 and +0.36 (asymmetry 0.00) at Ru2. That isn't given as a value, since it changes much with the k-points.", "At Ga1, a coarser mesh of k-points changes the gradient by 315%.", "At Ga2, a coarser mesh of k-points changes the gradient by 7%.", "By Löwdin's projections, Ga1's p orbital along the axis of Vzz holds 0.72 electrons, and the two across it 0.72 each on average; Ga2's p orbital along the axis of Vzz holds 0.71 electrons, and the two across it 0.72 each on average. These counts move charge from anions to cations, so they compare only between sites with like neighbours, and to about 0.03 electron. In our tests an imbalance of under 0.2 electron followed the gradient poorly.", "At Ru3 and Ge, a coarser mesh of k-points may change the gradient by up to a quarter, or by 0.04 × 10²¹ V/m² where it is small.", "At Ga1 the asymmetry comes out as 0.00, with Vzz along c, and 69Ga's coupling and highest NQR line as 0.044 and 0.022 MHz. Only Vzz is given as a value, and it shows only that the gradient is near zero, since in a metal so small a one may be mostly the k-mesh's noise."]}, "run_times": {"this_property": ["r²SCAN single point with electric field gradients (10 atoms, 2,888 k-points): 17 s on 16 vCPUs (AMD EPYC).", "r²SCAN single point with electric field gradients (10 atoms, 1,350 k-points): 38 s on 4 vCPUs (AMD EPYC).", "r²SCAN single point (10 atoms, 676 k-points): 28 s on 4 vCPUs (AMD EPYC).", "Together these used 8.9 vCPU-minutes."]}}